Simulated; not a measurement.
{"step": "Mo(acac)3* + O* → Mo(acac)2* + CH3C(O)2CHC(CH3)O*", "abbreviations": {"acac": "acetylacetonate, C5H7O2"}, "face": "Mo(110)", "about": "Part of a network of reactions for the thermal atomic layer deposition of Mo on itself. The slab was cut from the crystal at rev-vdW-DF2's lattice (a = 3.149 Å), and is 6.7 Å thick, with its lowest 50% of atoms held. In rev-vdW-DF2's tests of this slab with Cl, CO and an adatom, a finer k-mesh than the energies' moved an energy of adsorption by up to 0.03 eV (1.5%), a wider cell (where the site was the same) by 0.02 eV (0.8%), and more held layers by 0.02 eV (0.9%), where the percentages are of those energies' mean size. ", "method": "Plane-wave PAW DFT in our DFT code. rev-vdW-DF2 made the structures and vibrations, from starts that learned potentials proposed, and r²SCAN+rVV10, optB88-vdW and RPBE are single points on those structures. optB88-vdW is close kin to rev-vdW-DF2, so their agreement shows little, and RPBE has no dispersion, so it binds large fragments too weakly. A star marks what is adsorbed. Each fragment is alone in its cell on a clean face, where a film that grows is crowded and rough. Energies are electronic, with no zero-point energy unless they say so. The slab is Mo100, with its lowest 50 atoms held, in a cell of 1.75 nm² by 27.5 Å, with a dipole correction. Its k-mesh is 2×2 shifted for structures and 3×3 for energies, which are extrapolated from a Gaussian smearing of 0.2 eV. Each energy had a search for lower electronic states. rev-vdW-DF2's also tested for a magnet, and the other methods have spin only where it found one. Wavenumbers are with the slab held still, so by the reduced mass the stretch of a bond to one of its atoms is too low, by up to about half where that atom is much the lighter. Reactants and products are each at their lowest found, and apart, from runs that aren't among those timed here. For a metal complex that any cycle doses, a whole silane, H2, O2, O3 and N2O, that is only among the forms in which it lands from the gas. Atoms count as bonded within 1.22 times the sum of their covalent radii plus 0.1 Å, and hollows of different stacking aren't told apart.", "search": "The learned potential PET-MAD began 64 scans, and refined the lowest, which it also tried at 24 other places. Another learned potential climbed from 32 copies of the lowest tops. DFT tried 2 of the lowest paths, and a lower one may exist. Moves between sites and conformers are taken to be faster than the step. One calculator jumped between all these structures, which is the likely cause of any warning on its trajectory's energy.", "known_errors": ["Against 15 barriers of small molecules on Ru, Rh, Ir and NiAl, derived from measurements (three are those of functionals that match molecular beams, one of them RPBE), the mean absolute error was 0.41 eV (46% of the mean size) in rev-vdW-DF2, 0.50 (55%) in r²SCAN+rVV10, 0.35 (39%) in optB88-vdW and 0.16 (18%) in RPBE. On average rev-vdW-DF2 put the 7 from the gas 0.56 eV (77%) too low, the 5 splittings on the surface 0.29 eV (31%) too low and the 3 recombinations 0.28 eV (22%) too high. In rev-vdW-DF2, 29 differences between them of over 0.2 eV (0.87 on average) were 58% off, and 86% had the right sign. So rev-vdW-DF2 missed our pass mark (0.2 eV and 25%, with differences under 50% off and 85% right in sign). RPBE met it. Trends between faces are barely tested. No measured case had a halogen, a precursor or a large ligand, or was on Mo or a silicide.", "In all 26 whole reactions that were checked against tabulated enthalpies (of metal halides, carbonyls and RuO₄), all four methods put the way from the gaseous precursor to the film too far uphill, by a mean 1.6 to 1.9 eV a molecule (47% to 57% of the mean size). Their spread doesn't show this error, and how it's shared among the steps is unknown.", "A random 162 steps were searched again on PET-MAD alone, about three times as hard and from another seed. In rev-vdW-DF2 its top was over 0.1 eV lower (about 14% of a typical barrier) in 24, and that much higher in 11. Only 10 of the lower ones were converged saddles that lead to the products, and those were at most 0.5 eV lower.", "As a test of the program alone, VASP made r²SCAN+rVV10 single points on the same structures for 1099 steps of smaller fragments without spin. Its barriers differed from our DFT code's by a mean 0.004 eV (0.6% of their mean size), and by at most 0.03."], "outcome": "On the lowest proposed path DFT couldn't converge this step's saddle, so the barrier is only an estimate, which may be too high or too low. The top is no stationary point: DFT relaxed it with its reacting coordinates held where PET-MAD's path was highest, and with springs on any other bond within the adsorbate that was about to part. ", "reaction_energy_eV": {"rev-vdW-DF2": 0.22, "r²SCAN+rVV10": 0.26, "optB88-vdW": 0.42, "RPBE": 0.93, "range": "0.71 eV, 155% of their mean size (0.20 eV without RPBE)", "signs": "agree"}, "in_rev-vdW-DF2": {"apart": {"Mo(acac)3*": "Mo to 4 Mo; H to 1 Mo (×3); C to 2 Mo; O to 1 Mo (×5); C to 1 Mo (×5); C to 3 Mo (×2)", "O*": "O to 3 Mo", "Mo(acac)2*": "Mo to 4 Mo; C to 1 Mo (×6); H to 1 Mo (×4); C to 3 Mo (×2); O to 1 Mo (×4)", "CH3C(O)2CHC(CH3)O*": "C to 2 Mo (×2); O to 2 Mo (×2); O to 3 Mo"}, "at_the_top": {"bonds_to_the_slab_Å": {"Mo1–Mo(s)": [2.62, 2.71, 2.87, 3.1], "C6–Mo(s)": [2.66], "O7–Mo(s)": [2.04], "C8–Mo(s)": [2.32], "C10–Mo(s)": [2.2], "O15–Mo(s)": [2.16, 2.22, 2.35], "C20–Mo(s)": [2.4], "O21–Mo(s)": [2.11], "C22–Mo(s)": [2.25], "C24–Mo(s)": [2.5, 2.62, 2.66], "C25–Mo(s)": [2.58], "H28–Mo(s)": [2.03], "O29–Mo(s)": [2.12], "O43–Mo(s)": [2.26], "O44–Mo(s)": [2.07, 2.08, 2.33]}, "own_bonds_Å": {"C2–C6": 1.51, "C6–O7": 1.34, "C6–C8": 1.51, "C8–C10": 1.44, "C10–C11": 1.5, "C10–O15": 1.41, "C16–C20": 1.51, "Mo1–O21": 2.03, "C20–O21": 1.42, "C20–C22": 1.43, "C22–C24": 1.46, "C24–C25": 1.51, "C25–H28": 1.16, "Mo1–O29": 2.1, "C24–O29": 1.41, "C30–C34": 1.5, "Mo1–O35": 2.02, "C34–O35": 1.3, "C34–C36": 1.4, "C36–C38": 1.4, "C38–C39": 1.49, "Mo1–O43": 2.08, "C38–O43": 1.32, "C6–O44": 1.61}, "bader_charge_e": -3.42, "bader_charges_e": {"Mo1": 1.28, "C2": 0.03, "C6": 0.89, "O7": -1.09, "C8": -0.2, "C10": 0.32, "C11": 0.03, "O15": -1.11, "C16": -0.01, "C20": 0.25, "O21": -1.07, "C22": -0.17, "C24": 0.27, "C25": -0.04, "O29": -1.07, "C30": 0.03, "C34": 0.69, "O35": -1.12, "C36": -0.03, "C38": 0.63, "C39": 0.0, "O43": -1.17, "O44": -1.06}, "work_function_eV": {"clean": 4.84, "with_it": 3.42}, "d_band_centre_of_the_bonded_atoms_when_clean_eV": -0.2, "largest_move_of_a_slab_atom_Å": 0.22, "wavenumbers_cm-1": "23 48 57 64 79 98 101 104 110 126 139 146 153 161 171 176 187 191 199 206 210 215 239 239 245 254 255 256 258 269 273 290 302 304 324 338 372 388 390 406 415 423 434 441 460 471 485 501 532 535 548 568 598 609 622 644 652 674 773 788 791 808 814 877 918 921 932 936 965 976 980 994 996 1003 1008 1009 1013 1029 1044 1098 1112 1148 1169 1176 1207 1223 1238 1262 1298 1314 1324 1330 1336 1342 1349 1364 1376 1379 1389 1397 1397 1404 1410 1415 1416 1418 1426 1453 1476 1521 1528 2293 2587 2690 2889 2920 2939 2946 2949 2950 2958 2997 3001 3006 3025 3028 3029 3031 3034 3042 3054 3103"}}, "notes": ["Whatever has over nine atoms other than H is in a wider cell than the rest. Each energy is taken against its own cell's clean slab."], "run_times": ["a search for a fragment's poses with the learned potential PET-MAD (143 atoms): 2,936 s on 16 vCPUs (AMD EPYC).", "a search for a step's saddles with the learned potential PET-MAD (144 atoms): 5,964 s on 16 vCPUs (AMD EPYC).", "rev-vdW-DF2 search for a saddle and its ends in our DFT code, with the learned potential PET-MAD choosing the steps (144 atoms): 8,986 s on 16 vCPUs (AMD EPYC).", "rev-vdW-DF2 relaxation of a slab in our DFT code (100 atoms): 112 s on 16 vCPUs (AMD EPYC).", "rev-vdW-DF2 single point on a slab in our DFT code, with a search for lower electronic states, 2 runs (100 atoms): 46 to 698 s each on 16 vCPUs (AMD EPYC).", "r²SCAN+rVV10 single point on a slab in our DFT code, with a search for lower electronic states, 2 runs (100 to 144 atoms): 342 to 902 s each on 16 vCPUs (AMD EPYC, Intel Xeon).", "optB88-vdW single point on a slab in our DFT code, with a search for lower electronic states, 2 runs (100 to 144 atoms): 82 to 155 s each on 16 vCPUs (AMD EPYC).", "RPBE single point on a slab in our DFT code, with a search for lower electronic states, 2 runs (100 to 144 atoms): 78 to 165 s each on 16 vCPUs (AMD EPYC, Intel Xeon).", "searches for saddles and their ends with a learned potential, and not DFT (144 atoms): 29 s on one shared H100.", "a run of our DFT code that needed more memory (144 atoms): 298 s on 16 vCPUs (Intel Xeon).", "rev-vdW-DF2 single point on a slab in our DFT code, with a search for lower electronic states (144 atoms): 471 s on 32 vCPUs (AMD EPYC).", "rev-vdW-DF2 force constants of an adsorbate by finite differences in our DFT code, 8 runs (144 atoms): 1,650 to 6,608 s each on 16 vCPUs (AMD EPYC, Intel Xeon)."]}